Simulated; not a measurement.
{"formula": "Ca3As2", "space_group": "R-3c", "property": "refractive index and optical absorption", "method": {"name": "r²SCAN+rVV10 by independent particles, moved to HSE06's gap, without excitons, local fields, phonons or spin–orbit coupling", "program": "dft", "known_error": "In our tests on 54 crystals with direct gaps over 1.2 eV, it missed the refractive index measured below the gap by 3% on average, while Abbe numbers were about a quarter too high, and absorption near the edge was often only half the measured."}, "notes": ["The onsets share the error of HSE06's gap. In our tests on 150 semiconductors to which it gave 1 to 4 eV, HSE06 missed the measured gap by 0.3 eV on average, and was up to about 1 eV too narrow in ionic ones.", "The remaining notes are on the crystal's structure and ground state.", "The gap in r²SCAN+rVV10 is typically 20 to 30% too narrow, by our tests."], "caution": "Some of these results are doubtful; see the notes after them.", "values": {"refractive_index_at_long_wavelengths": 2.65, "electronic_permittivity": 7.02, "refractive_index_at_589_nm": 3.25, "refractive_index_at_589_nm_by_polarisation": {"across c": 3.15, "along c": 3.44}, "birefringence_at_long_wavelengths": 0.1, "birefringence_at_589_nm": 0.293, "abbe_number": null, "onset_of_direct_absorption_at_1_per_μm_eV": 1.96, "onset_above_band_gap_eV": 0.08, "onset_of_direct_absorption_at_10_per_μm_eV": 2.49, "direct_absorption_at_589_nm_per_μm": 1.7, "efficiency_of_an_ideal_solar_cell_0.5_μm_thick_by_direct_absorption_percent": 21.9}, "structure": {"cell": {"a": 7.448, "c": 19.195}, "sites": [["Ca", "18e", 0.2906, 0, 0.25], ["As", "12c", 0, 0, 0.1429]], "relaxed_in": "r²SCAN+rVV10", "starting_structure": "a calculated one, made by putting other elements into a structure from the Materials Project or the Crystallography Open Database and relaxing it with the learned potential PET-OMat"}, "ground_state": {"method": "r²SCAN+rVV10", "program": "dft", "energy_above_hull_meV_per_atom": 62, "magnetic_order": "none"}, "notes_on_the_results": {"notes": ["Every transition is moved up by 0.20 eV, which makes the least direct gap 1.89 eV, as in HSE06. That is also its band gap.", "The transition across r²SCAN+rVV10's least direct gap, at Γ, is allowed: its Kane energy 2|p|²/m is 2.88 eV, as a mean over polarisations (0.00 across c and 8.6 along c).", "Some polarisation reaches 1 per μm at 1.90 eV, and at 2.29 eV all of them do, a spread of 0.39 eV. By axis, it is first reached at 2.29 eV across c and 1.90 eV along c.", "Up to 9 eV, the mean ε₂, smoothed by 0.1 eV, has peaks of 13 at 3.0 eV and 7.3 at 5.6 eV.", "Light of 589 nm lies above the direct gap, so the index there is the real part of a complex one, which we haven't tested and which can change fast with the wavelength. The mean index rises by 0.9505 from 656 to 486 nm, for an Abbe number of 2.4, which doesn't count, since the crystal absorbs at or near those wavelengths.", "Sunlight (AM1.5G) offers 17.3 mA/cm² above the band gap of 1.89 eV, of which a film 500 nm thick on a mirror, with no reflection at its front, absorbs 15.0. With only the radiative loss of a perfect absorber with that gap, a film's efficiency would be 21.9%.", "The remaining notes are on the crystal's structure and ground state.", "The crystal lies 62 meV per atom above another structure of this formula, one from our own calculations in space group Pnma."]}, "run_times": {"this_property": ["HSE06 single point with band energies (10 atoms, 3×3×3 k-mesh, bands at 5 k-points): 23 s on 16 vCPUs (AMD EPYC).", "r²SCAN+rVV10 single point with independent-particle optics (10 atoms, 4×4×4 k-mesh, 144 bands, k·p interpolation between the k-points): 53 s on 4 vCPUs (AMD EPYC).", "r²SCAN+rVV10 single point with independent-particle optics (10 atoms, 4×4×4 k-mesh, 1 k-point for the optics, 50 empty bands): 22 s on 4 vCPUs (AMD EPYC).", "Together these used 11 vCPU-minutes."]}}